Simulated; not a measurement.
{"material": "amorphous SiO₂/largely crystalline HfO₂ with an oxide layer of 50% In and 50% Mo", "family": "dipole layers between amorphous silica and largely crystalline hafnia", "design": {"dopant": "Mo", "codopant": "In", "share": 50}, "added_cations_1e14_per_cm2": {"In": 3.63, "Mo": 3.63}, "method": "Learned potentials made this structure. NEP89 quenched the two films, and PET-MAD relaxed them, and then, with every mass set to 25 u, melted the middle of the stack at 5000 K, held it at 3200 K for 4.5 ps, cooled it to 1400 K in 9 ps and then to 100 K, and relaxed it. r²SCAN at 500 eV (PAW, Γ point, dipole correction) then relaxed it for up to 12 steps, towards 0.12 eV/Å. Atoms tagged 0 stayed where the potentials put them, and those tagged 2 moved as one body. The undoped stacks' and crystalline oxides' values were calculated beforehand in the DFT code, with the same PAW files. A threshold shift is the vacuum step of a blank, which is the same stack with a layer of HfO₂, less this stack's.", "check_against_measurements": "This method missed its check: for six elements, differences between mean shifts were 0.32 V off, where 0.25 was allowed and predicting no change gives 0.44. That supports a large change's direction, and not its size. The other quantities are unchecked. No measured shift was compared for In. No measured shift was compared for Mo.", "limits": "There is no silicon channel, gate metal or fixed charge, and the layer was put at the interface by hand. The potentials have no explicit long-range electrostatics. PET-MAD's energies favour large dipoles more than r²SCAN's do, so it probably exaggerates differences between layers. The slab's free faces can set its gap. The melt's height is fixed by an assumed volume for each oxide, which the added thickness mostly repeats.", "note": "This is one small glass. Its step scatters from glass to glass by 0.6 to 1.2 V, depending on the layer, so only the mean of many is a prediction. A state's shares are as the DFT code divides it among the atoms, and another division would give other shares.", "zero_of_the_shifts": "The blank only adds HfO₂ to HfO₂, which should shift nothing, yet its vacuum step lies 0.26 ± 0.05 V from that of the stack with no layer, for an unknown cause. So the zero of these shifts is unsure by about that much, and those from the blank were mostly more negative than the measured ones. This layer's mean shift is negative from the blank and positive from the stack with no layer, so the calculation doesn't show which way it moves a threshold.", "threshold_shift_of_all_cells_V": {"mean": -0.236, "standard_error": 0.079, "cells": 126, "mean_from_the_stack_with_no_layer": 0.022}, "r2SCAN": {"vacuum_step_hafnia_less_silica_eV": -1.246, "slab_gap_eV": 2.414, "highest_filled_state_shares": {"O": 0.94, "Si": 0.01, "Hf": 0.04, "In": 0.01, "Mo": 0.01}, "lowest_empty_state_shares": {"O": 0.37, "Si": 0.01, "Hf": 0.03, "In": 0.03, "Mo": 0.56}, "threshold_shift_V": 0.144, "largest_force_left_eV_per_angstrom": 0.098, "dopants": {"In": {"effective_coordination_number": 4.49, "oxygen_bond_angstrom": 2.098, "share_of_its_oxygens_on_Si": 0.33, "share_of_its_oxygens_on_Hf": 0.39}, "Mo": {"effective_coordination_number": 4.28, "oxygen_bond_angstrom": 1.81, "share_of_its_oxygens_on_Si": 0.11, "share_of_its_oxygens_on_Hf": 0.5}}, "Si_O_Si_bridges": 44, "oxygens_on_one_Si": 8, "O_O_bonds": 0}, "structure_from_the_learned_potentials": {"cell_angstrom": [10.5, 10.5, 30.0], "elements": "O Si O Si O O Si Si O Si O Si O O O O Si O O O O Si Si O O O Si O O O O O Si O O O O Si O O O O Si O O Si Si Si O O O Si O O Si O O O O O O Si Si O O O O O Si Si Si Si O O O O O Hf O Hf O Hf O O O O Hf O O O Hf O O O Hf Hf O O O O O Hf O O O Hf O O O O O Hf Hf Hf Hf Hf Hf O O Hf O O O O Hf Hf O Hf O O Hf O Hf O O O O Hf Hf Hf O O O O O O O In O O O In O O O O O O O In Mo Mo Mo Mo O O In O O O", "tags": "11000111100000111010100001100110101010001001010000001100100111111111110012121112111122121221121111122122122212211212212221221212222211112212121111111111111111111111111111", "positions_angstrom": [[2.48, 0.18, 13.127], [6.906, 2.444, 11.347], [5.775, 4.204, 5.666], [0.482, 7.724, 6.309], [7.397, 4.171, 7.676], [2.964, 3.796, 10.079], [5.421, 0.0, 10.911], [3.261, 9.355, 12.601], [6.643, 3.723, 12.248], [7.151, 4.893, 6.229], [1.87, 5.605, 8.544], [2.647, 4.184, 8.555], [4.549, 8.046, 6.567], [10.038, 4.964, 7.541], [7.12, 2.705, 9.781], [1.743, 3.807, 16.914], [5.936, 7.017, 9.98], [0.224, 9.252, 5.765], [7.427, 7.709, 9.916], [6.677, 8.81, 7.68], [5.688, 1.45, 11.565], [1.114, 0.074, 6.217], [10.056, 5.0, 5.909], [2.691, 8.866, 8.47], [0.391, 0.531, 7.586], [1.491, 5.055, 11.882], [2.777, 4.095, 11.662], [0.072, 7.45, 7.885], [1.223, 1.496, 5.436], [10.229, 5.886, 10.078], [0.182, 1.355, 12.55], [8.544, 4.627, 5.405], [3.465, 9.055, 9.865], [0.797, 4.043, 5.429], [2.483, 2.63, 12.256], [3.434, 2.932, 5.72], [6.799, 10.142, 10.069], [5.918, 7.465, 7.198], [4.088, 4.281, 7.819], [10.306, 6.548, 5.427], [3.121, 8.238, 13.705], [8.363, 1.619, 7.771], [0.286, 5.98, 8.565], [10.131, 3.446, 10.953], [2.669, 10.062, 6.271], [4.391, 6.271, 17.549], [9.507, 0.617, 8.393], [7.537, 9.067, 9.026], [5.611, 6.534, 8.49], [2.092, 7.518, 6.257], [8.942, 9.605, 8.498], [4.738, 3.371, 6.623], [8.304, 1.744, 11.999], [9.866, 1.074, 9.928], [7.131, 2.637, 8.16], [1.788, 3.089, 7.683], [1.623, 2.139, 14.663], [5.706, 2.26, 7.393], [6.842, 6.506, 6.261], [6.261, 5.723, 13.745], [4.699, 8.04, 10.179], [9.819, 1.922, 11.279], [5.682, 5.049, 12.425], [5.962, 5.884, 11.071], [4.102, 4.676, 12.378], [2.521, 8.957, 11.172], [4.836, 9.699, 12.214], [4.205, 0.016, 9.825], [1.725, 1.568, 13.16], [10.412, 5.0, 11.447], [1.808, 2.898, 6.045], [3.081, 8.616, 6.905], [0.146, 0.305, 19.039], [1.933, 9.036, 24.591], [10.191, 2.645, 17.862], [5.433, 9.033, 24.587], [7.057, 9.25, 19.571], [7.097, 7.261, 20.531], [7.448, 5.928, 19.054], [3.684, 2.636, 24.153], [1.642, 2.877, 20.203], [3.775, 1.731, 20.468], [8.956, 7.989, 20.57], [3.946, 6.729, 16.129], [3.686, 4.106, 22.762], [7.186, 4.104, 22.771], [1.937, 9.767, 19.022], [1.942, 6.592, 24.536], [3.107, 8.486, 20.108], [0.183, 4.108, 22.775], [7.183, 2.631, 24.158], [3.747, 3.138, 18.764], [5.318, 0.216, 20.895], [8.933, 6.592, 24.543], [3.847, 6.699, 20.461], [10.498, 1.642, 20.48], [4.364, 0.026, 15.255], [5.848, 1.527, 17.339], [3.746, 0.467, 19.014], [1.937, 3.784, 24.583], [7.188, 1.379, 22.572], [9.098, 9.421, 18.933], [3.692, 6.634, 22.577], [0.176, 1.382, 22.577], [5.409, 5.0, 17.421], [5.436, 5.223, 23.059], [0.181, 9.354, 22.777], [7.186, 6.632, 22.58], [5.332, 8.052, 20.97], [3.682, 9.354, 22.77], [8.932, 3.783, 24.591], [8.3, 2.253, 17.099], [1.729, 4.385, 18.891], [3.685, 7.885, 24.164], [10.486, 6.683, 20.429], [0.183, 7.887, 24.171], [8.934, 5.224, 23.067], [1.952, 0.404, 20.908], [5.435, 1.34, 24.523], [7.184, 7.884, 24.167], [3.682, 1.379, 22.571], [8.987, 0.139, 20.975], [7.186, 9.351, 22.773], [5.435, 6.59, 24.537], [4.953, 9.262, 19.188], [0.182, 2.636, 24.161], [8.063, 0.849, 18.567], [5.434, 10.468, 23.054], [0.186, 6.634, 22.585], [8.932, 9.035, 24.595], [1.932, 10.471, 23.06], [5.431, 3.782, 24.584], [7.259, 4.173, 20.158], [3.182, 5.779, 18.599], [8.658, 2.669, 20.502], [8.86, 5.375, 21.022], [1.932, 1.344, 24.528], [8.932, 10.471, 23.061], [7.2, 1.016, 20.39], [1.937, 5.224, 23.061], [6.986, 9.807, 14.603], [8.93, 1.341, 24.534], [3.212, 9.025, 17.648], [1.909, 5.671, 20.809], [0.553, 8.293, 19.322], [1.702, 0.909, 17.11], [7.167, 3.471, 18.24], [3.11, 8.532, 15.684], [7.245, 1.63, 15.389], [0.024, 5.433, 18.784], [5.608, 5.405, 20.907], [8.66, 0.748, 14.106], [9.69, 9.472, 14.21], [9.436, 5.366, 12.63], [8.482, 4.33, 16.047], [9.766, 1.935, 15.514], [8.96, 6.98, 15.307], [5.949, 9.442, 17.207], [9.286, 10.046, 16.777], [8.756, 5.796, 17.437], [0.921, 2.267, 16.417], [5.048, 3.173, 17.478], [5.984, 0.067, 15.854], [9.742, 8.577, 15.795], [0.943, 8.293, 16.036], [4.265, 3.092, 16.003], [8.2, 5.356, 14.233], [5.822, 2.624, 20.392], [5.099, 7.24, 18.664], [9.003, 7.838, 17.609]]}, "structure_after_r2SCAN": {"cell_angstrom": [10.5, 10.5, 30.0], "elements": "O Si O Si O O Si Si O Si O Si O O O O Si O O O O Si Si O O O Si O O O O O Si O O O O Si O O O O Si O O Si Si Si O O O Si O O Si O O O O O O Si Si O O O O O Si Si Si Si O O O O O Hf O Hf O Hf O O O O Hf O O O Hf O O O Hf Hf O O O O O Hf O O O Hf O O O O O Hf Hf Hf Hf Hf Hf O O Hf O O O O Hf Hf O Hf O O Hf O Hf O O O O Hf Hf Hf O O O O O O O In O O O In O O O O O O O In Mo Mo Mo Mo O O In O O O", "tags": "11000111100000111010100001100110101010001001010000001100100111111111110012121112111122121221121111122122122212211212212221221212222211112212121111111111111111111111111111", "positions_angstrom": [[2.417, 0.164, 13.133], [6.907, 2.487, 11.337], [5.775, 4.204, 5.666], [0.482, 7.724, 6.309], [7.397, 4.171, 7.676], [2.995, 3.82, 10.069], [5.421, 0.043, 10.878], [3.232, 9.384, 12.547], [6.644, 3.767, 12.235], [7.151, 4.893, 6.229], [1.87, 5.605, 8.544], [2.647, 4.184, 8.555], [4.549, 8.046, 6.567], [10.038, 4.964, 7.541], [7.121, 2.736, 9.771], [1.72, 3.988, 16.757], [5.917, 7.034, 9.978], [0.224, 9.252, 5.765], [7.414, 7.714, 9.921], [6.677, 8.81, 7.68], [5.692, 1.487, 11.539], [1.114, 0.074, 6.217], [10.056, 5.0, 5.909], [2.691, 8.866, 8.47], [0.391, 0.531, 7.586], [1.493, 5.03, 11.882], [2.782, 4.078, 11.649], [0.072, 7.45, 7.885], [1.223, 1.496, 5.436], [10.235, 5.906, 10.075], [0.174, 1.393, 12.527], [8.544, 4.627, 5.405], [3.476, 9.1, 9.839], [0.797, 4.043, 5.429], [2.501, 2.578, 12.152], [3.434, 2.932, 5.72], [6.804, 10.158, 10.058], [5.918, 7.465, 7.198], [4.088, 4.281, 7.819], [10.306, 6.548, 5.427], [3.116, 8.233, 13.613], [8.363, 1.619, 7.771], [0.286, 5.98, 8.565], [10.154, 3.457, 10.888], [2.669, 10.062, 6.271], [4.472, 6.474, 17.417], [9.507, 0.617, 8.393], [7.537, 9.067, 9.026], [5.611, 6.534, 8.49], [2.092, 7.518, 6.257], [8.942, 9.605, 8.498], [4.738, 3.371, 6.623], [8.306, 1.796, 11.96], [9.875, 1.069, 9.92], [7.131, 2.637, 8.16], [1.788, 3.089, 7.683], [1.674, 2.236, 14.577], [5.706, 2.26, 7.393], [6.842, 6.506, 6.261], [6.235, 5.775, 13.729], [4.695, 8.073, 10.16], [9.818, 1.948, 11.248], [5.655, 5.069, 12.428], [5.897, 5.903, 11.067], [4.09, 4.646, 12.398], [2.499, 9.031, 11.114], [4.802, 9.752, 12.166], [4.224, 0.054, 9.77], [1.727, 1.583, 13.113], [10.425, 4.996, 11.421], [1.808, 2.898, 6.045], [3.081, 8.616, 6.905], [0.119, 0.49, 18.879], [1.911, 9.268, 24.397], [10.197, 2.782, 17.754], [5.411, 9.266, 24.393], [7.04, 9.456, 19.404], [7.057, 7.478, 20.328], [7.44, 6.089, 18.873], [3.662, 2.868, 23.959], [1.646, 3.091, 20.029], [3.735, 1.957, 20.277], [8.931, 8.183, 20.377], [4.138, 6.964, 15.979], [3.664, 4.338, 22.568], [7.163, 4.336, 22.577], [1.914, 9.968, 18.851], [1.92, 6.825, 24.342], [3.091, 8.704, 19.945], [0.161, 4.34, 22.58], [7.16, 2.864, 23.964], [3.72, 3.364, 18.575], [5.299, 0.432, 20.708], [8.91, 6.824, 24.348], [3.835, 6.926, 20.292], [10.474, 1.865, 20.272], [4.356, 0.14, 15.089], [5.744, 1.673, 17.137], [3.727, 0.684, 18.843], [1.915, 4.016, 24.389], [7.165, 1.611, 22.378], [9.077, 9.614, 18.763], [3.669, 6.866, 22.383], [0.154, 1.614, 22.382], [5.457, 5.189, 17.328], [5.414, 5.455, 22.865], [0.159, 9.586, 22.583], [7.164, 6.864, 22.386], [5.309, 8.283, 20.828], [3.66, 9.586, 22.576], [8.909, 4.015, 24.397], [8.324, 2.455, 16.939], [1.771, 4.604, 18.72], [3.662, 8.117, 23.97], [10.462, 6.879, 20.242], [0.161, 8.119, 23.977], [8.911, 5.456, 22.873], [1.928, 0.617, 20.714], [5.412, 1.572, 24.329], [7.161, 8.116, 23.973], [3.66, 1.611, 22.377], [8.961, 0.361, 20.782], [7.163, 9.583, 22.579], [5.413, 6.822, 24.343], [4.926, 9.482, 19.032], [0.16, 2.868, 23.967], [8.037, 1.02, 18.367], [5.412, 10.7, 22.86], [0.163, 6.867, 22.391], [8.909, 9.267, 24.401], [1.91, 10.703, 22.866], [5.409, 4.014, 24.39], [7.218, 4.37, 19.991], [3.204, 6.014, 18.405], [8.628, 2.877, 20.299], [8.85, 5.582, 20.832], [1.909, 1.576, 24.334], [8.91, 10.703, 22.867], [7.175, 1.222, 20.197], [1.914, 5.456, 22.867], [6.983, 9.962, 14.457], [8.907, 1.573, 24.34], [3.234, 9.198, 17.513], [1.896, 5.884, 20.614], [0.536, 8.483, 19.14], [1.719, 1.074, 17.029], [7.106, 3.586, 18.087], [3.138, 8.682, 15.564], [7.289, 1.746, 15.276], [0.039, 5.623, 18.594], [5.588, 5.632, 20.725], [8.712, 0.801, 14.049], [9.705, 9.502, 14.067], [9.428, 5.349, 12.584], [8.477, 4.426, 15.965], [9.804, 2.076, 15.379], [9.051, 7.014, 15.216], [5.939, 9.586, 17.05], [9.361, 10.167, 16.602], [8.778, 5.959, 17.3], [0.936, 2.42, 16.307], [5.06, 3.368, 17.315], [5.969, 0.215, 15.713], [9.789, 8.662, 15.67], [0.986, 8.39, 15.942], [4.296, 3.397, 15.827], [8.186, 5.431, 14.158], [5.776, 2.84, 20.219], [5.15, 7.44, 18.557], [8.958, 8.009, 17.452]]}, "run_times": ["melt and quench of 2 cells with the learned potential PET-MAD, 64 runs (170 atoms): 1,964 to 9,350 s each on 4 vCPUs (AMD EPYC, Intel Xeon).", "r²SCAN relaxation, 128 runs (170 atoms): 116 to 1,309 s each on 16 vCPUs (AMD EPYC, Intel Xeon).", "HSE06 single point, 4 runs (170 atoms): 805 to 995 s each on 16 vCPUs (Intel Xeon)."]}